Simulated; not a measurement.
{"formula": "Na3TcBr8", "space_group": "C222", "property": "relaxed structure and formation energy", "method": {"name": "r²SCAN+rVV10", "program": "dft"}, "notes": ["A learned potential took the relaxation's first steps, and DFT finished it. No distortion of lower symmetry was looked for, except any that an order of spins or orbitals brings, so the crystal may be unstable against one.", "The hull is built from a list of measured and predicted phases of these elements, in the same method. Most of those were relaxed by a learned potential and then loosely by DFT, which in a few left the potential's cell as it was.", "In our tests the cohesive energies of 22 transition metals missed by 0.4 eV per atom on average, and a compound carries its elements' errors in proportion.", "The density takes Tc's mass number as 98.", "The states at the Fermi level are averaged over about 0.1 eV.", "A label such as Na1 counts that element's sites, in the structure's order.", "The formation energy is relative to bcc Na, hcp Tc and solid Br₂.", "Our list of phases has no other structure of this formula, so none was compared.", "Technetium has no stable isotope, so this crystal is radioactive.", "Without a U, r²SCAN+rVV10 can turn an insulating oxide or halide with moments into a metal.", "r²SCAN+rVV10 can give a metal moments that are too large, or that the real one lacks, and can choose the wrong order."], "caution": "Some of these results are doubtful; see the notes after them.", "values": {"formation_energy_eV_per_atom": -1.052, "energy_above_hull_meV_per_atom": 84, "cohesive_energy_eV_per_atom": 2.88, "band_gap_eV": 0.0, "states_at_fermi_level_per_eV_per_atom": 0.31, "unenhanced_sommerfeld_coefficient_mJ_per_K2_per_mol_of_atoms": 0.73, "density_g_per_cm3": 3.8, "volume_Å3_per_atom": 29.34, "magnetic_order": "ferromagnetic", "kind_of_order_is_decided_in_this_method": false, "net_moment_μB_per_formula_unit": 2.81, "dimensions_of_bonding": 3, "is_polar": false, "nearest_neighbours_Å": {"Tc–Br": 2.51, "Na–Br": 2.81}, "neighbours": {"Na1": "6 Br (2 at 2.88 and 4 at 3.11 Å) [NaBr₆ octahedron, angles 69 to 111°]", "Na2": "6 Br (2 at 2.81, 2 at 2.85 and 2 at 2.90 Å) [NaBr₆ octahedron, angles 77 to 102°]", "Tc": "6 Br (2 at 2.51 and 4 at 2.52 Å) [TcBr₆ octahedron]", "Br1": "3 Na (2 at 2.81 and 1 at 2.88 Å)", "Br2": "1 Tc at 2.51 Å and 2 Na at 2.85 Å", "Br3": "1 Tc at 2.52 Å and 2 Na at 2.90 and 3.11 Å"}, "shortest_distances_of_other_pairs_Å": {"Na–Na": 3.99}, "lowest_mixture_of_other_formulas": [{"formula": "NaBr", "space_group": "Fm-3m", "share_of_atoms": 0.5, "formation_energy_eV_per_atom": -1.8, "structure_is_from": "the Materials Project"}, {"formula": "TcBr4", "space_group": "Pbca", "share_of_atoms": 0.417, "formation_energy_eV_per_atom": -0.566, "structure_is_from": "the Materials Project"}, {"formula": "Br2", "share_of_atoms": 0.083}], "energy_above_that_mixture_meV_per_atom": 84}, "structure": {"cell": {"a": 7.122, "b": 11.322, "c": 8.734}, "sites": [["Na", "2a", 0, 0, 0], ["Na", "4k", 0.25, 0.25, 0.7517], ["Tc", "2d", 0, 0, 0.5], ["Br", "4g", 0, 0.2541, 0], ["Br", "4h", 0, 0.2218, 0.5], ["Br", "8l", 0.2471, -0.0039, 0.7066]], "relaxed_in": "r²SCAN+rVV10", "before_relaxation": {"source": "a calculated one from the Alexandria database", "space_group": "C222", "cell": {"a": 7.428, "b": 12.133, "c": 8.883}, "sites": [["Na", "2a", 0, 0, 0], ["Na", "4k", 0.25, 0.25, 0.753], ["Tc", "2d", 0, 0, 0.5], ["Br", "4g", 0, 0.2396, 0], ["Br", "4h", 0, 0.208, 0.5], ["Br", "8l", 0.24, 0.0029, 0.7022]]}}, "notes_on_the_results": {"notes": ["Another state ties with parallel spins, which are shown by convention.", "Through its 6 Br, Na1 shares edges with 4 Na and 2 Tc. Through its 6 Br, Na2 shares edges with 2 Na and 2 Tc, and corners with 4 Na (Na–Br–Na 167 to 178°). Through its 6 Br, Tc shares edges with 6 Na.", "The magnetic order is undecided, since the lowest states are too close to rank with confidence.", "Its Fermi level lies about 0.3 eV below a gap of about 1.2 eV, with 1 hole between them for every 12 atoms."], "on_the_method": {"known_error": "On compounds with a large volume per atom in our tests, it missed measured formation enthalpies by 0.06 eV per atom and volumes by 1.7% on average. Its competing phases and elements may have used any of our builds. Put on one zero, their energies agreed within 0.13 meV per atom in nine of ten, but about one magnetic run in fifty ended in another state."}}, "run_times": {"relaxation_and_ground_state": ["The learned potential PET-MAD, first guess at the structure, which DFT may not use (12 atoms): 13 s on 4 vCPUs (AMD EPYC).", "r²SCAN+rVV10 single point, 4 runs (12 atoms): from 6 s (60 k-points, light settings) to 17 s (64 k-points, spin-polarised, light settings) on 4 vCPUs (AMD EPYC), summing to 49 s.", "r²SCAN+rVV10 single point, 11 runs (spin-polarised): from 5 s (12 atoms, 72 k-points, light settings) to 52 s (48 atoms, 60 k-points) on 16 vCPUs (AMD EPYC), summing to 2.6 min.", "r²SCAN+rVV10 relaxation (12 atoms, 128 k-points, spin-polarised, 5 steps): 19 s on 16 vCPUs (AMD EPYC).", "r²SCAN+rVV10 single point with band energies, 2 runs (12 atoms, 240 k-points, spin-polarised): 14 s (bands at 25 k-points) and 24 s (bands at 127 k-points) on 16 vCPUs (AMD EPYC).", "Together these used 60 vCPU-minutes."]}}